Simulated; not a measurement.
{"material": "amorphous SiO₂/largely crystalline HfO₂ with an oxide layer of 50% Ac and 50% Ge", "family": "dipole layers between amorphous silica and largely crystalline hafnia", "design": {"dopant": "Ge", "codopant": "Ac", "share": 50}, "added_cations_1e14_per_cm2": {"Ac": 3.63, "Ge": 3.63}, "method": "Learned potentials made this structure. NEP89 quenched the two films, and PET-MAD relaxed them, and then, with every mass set to 25 u, melted the middle of the stack at 5000 K, held it at 3200 K for 4.5 ps, cooled it to 1400 K in 9 ps and then to 100 K, and relaxed it. r²SCAN at 500 eV (PAW, Γ point, dipole correction) then relaxed it for up to 12 steps, towards 0.12 eV/Å. Atoms tagged 0 stayed where the potentials put them, and those tagged 2 moved as one body. The undoped stacks' and crystalline oxides' values were calculated beforehand in the DFT code, with the same PAW files. A threshold shift is the vacuum step of a blank, which is the same stack with a layer of HfO₂, less this stack's.", "check_against_measurements": "This method missed its check: for six elements, differences between mean shifts were 0.32 V off, where 0.25 was allowed and predicting no change gives 0.44. That supports a large change's direction, and not its size. The other quantities are unchecked. No measured shift was compared for Ac. No measured shift was compared for Ge.", "limits": "There is no silicon channel, gate metal or fixed charge, and the layer was put at the interface by hand. The potentials have no explicit long-range electrostatics. PET-MAD's energies favour large dipoles more than r²SCAN's do, so it probably exaggerates differences between layers. The slab's free faces can set its gap. The melt's height is fixed by an assumed volume for each oxide, which the added thickness mostly repeats.", "note": "This is one small glass. Its step scatters from glass to glass by 0.6 to 1.2 V, depending on the layer, so only the mean of many is a prediction. A state's shares are as the DFT code divides it among the atoms, and another division would give other shares.", "zero_of_the_shifts": "The blank only adds HfO₂ to HfO₂, which should shift nothing, yet its vacuum step lies 0.26 ± 0.05 V from that of the stack with no layer, for an unknown cause. So the zero of these shifts is unsure by about that much, and those from the blank were mostly more negative than the measured ones.", "threshold_shift_of_all_cells_V": {"mean": -0.442, "standard_error": 0.082, "cells": 124, "mean_from_the_stack_with_no_layer": -0.177}, "r2SCAN": {"vacuum_step_hafnia_less_silica_eV": 0.933, "slab_gap_eV": 2.747, "highest_filled_state_shares": {"Si": 0.0, "O": 0.93, "Hf": 0.02, "Ge": 0.0, "Ac": 0.05}, "lowest_empty_state_shares": {"Si": 0.32, "O": 0.68, "Hf": 0.0, "Ge": 0.0, "Ac": 0.0}, "threshold_shift_V": -2.728, "largest_force_left_eV_per_angstrom": 0.107, "dopants": {"Ac": {"effective_coordination_number": 5.82, "oxygen_bond_angstrom": 2.534, "share_of_its_oxygens_on_Si": 0.21, "share_of_its_oxygens_on_Hf": 0.63}, "Ge": {"effective_coordination_number": 3.93, "oxygen_bond_angstrom": 1.761, "share_of_its_oxygens_on_Si": 0.21, "share_of_its_oxygens_on_Hf": 0.5}}, "Si_O_Si_bridges": 45, "oxygens_on_one_Si": 5, "O_O_bonds": 0}, "structure_from_the_learned_potentials": {"cell_angstrom": [10.5, 10.5, 29.0], "elements": "Si O O Si O O Si O O O O O O O O O O O Si Si O Si O O O O Si Si O O Si O O Si Si O Si O Si Si O O O O Si Si O O O O O O O Si Si O O O Si Si Si O O Si O O O Si O O O Si O O O O Hf O O O O Hf O O O O Hf O O O O O O Hf O Hf O O Hf O O O O Hf Hf Hf Hf Hf O Hf Hf Hf Hf O Hf Hf Hf O Hf O O O O Hf O Hf O O O O O O O O O O Hf O O Hf O Hf O O O Ge Ge Ge O Ac O O O O O O Ac O Ge O O Ac O Ac O O", "tags": "0010011010001101100100001001101110110010011110000110110111001001011101011112112111121122221212222122122211212111212211221112211122121222112221121111111111111111111111", "positions_angstrom": [[9.808, 4.388, 5.887], [6.827, 3.411, 7.681], [1.096, 8.198, 18.155], [0.954, 9.727, 6.334], [6.502, 7.398, 5.338], [4.985, 6.884, 9.754], [2.922, 4.453, 8.971], [2.878, 5.903, 8.243], [8.523, 7.475, 9.666], [0.759, 0.532, 5.349], [5.803, 4.938, 5.89], [9.678, 7.114, 7.342], [4.66, 5.481, 11.953], [4.262, 0.915, 11.392], [9.866, 4.404, 7.502], [2.955, 8.294, 9.075], [9.59, 1.291, 11.816], [4.779, 7.23, 7.175], [6.358, 0.833, 6.322], [8.556, 0.316, 11.032], [8.28, 4.0, 5.493], [10.03, 7.358, 5.779], [0.396, 3.266, 5.394], [7.738, 0.859, 7.221], [6.328, 4.737, 9.964], [0.888, 8.255, 5.653], [6.811, 3.658, 6.084], [9.55, 7.932, 10.841], [2.257, 9.795, 11.056], [4.859, 0.7, 7.038], [0.062, 3.399, 8.527], [2.611, 7.147, 11.499], [5.727, 2.634, 12.673], [3.263, 0.778, 7.473], [5.851, 3.52, 9.003], [2.684, 4.653, 10.554], [3.914, 7.117, 8.519], [10.159, 9.804, 7.356], [5.748, 1.652, 11.447], [6.037, 6.415, 6.534], [4.265, 3.652, 8.5], [8.207, 4.892, 13.335], [5.949, 2.208, 9.9], [1.616, 3.625, 8.464], [3.026, 5.599, 11.868], [0.844, 1.93, 6.199], [7.196, 6.24, 7.692], [6.655, 10.052, 5.341], [10.175, 5.834, 5.212], [1.66, 1.83, 11.105], [9.476, 6.856, 12.044], [2.39, 1.992, 6.762], [0.526, 8.038, 10.212], [2.838, 0.758, 10.671], [7.415, 8.677, 5.736], [8.973, 9.313, 11.408], [10.051, 3.057, 9.969], [3.064, 0.926, 9.062], [9.21, 0.554, 7.868], [8.287, 7.394, 8.11], [0.176, 2.415, 11.41], [6.299, 2.237, 5.478], [8.869, 8.301, 5.091], [2.107, 8.299, 10.48], [10.222, 1.77, 7.399], [6.898, 6.629, 11.802], [7.025, 0.577, 11.434], [5.757, 5.957, 10.863], [7.6, 8.695, 7.378], [8.978, 0.515, 9.44], [2.43, 9.941, 7.002], [8.126, 6.44, 12.861], [7.978, 10.436, 18.411], [7.77, 2.73, 18.037], [6.233, 5.381, 20.217], [6.269, 8.95, 23.898], [1.667, 1.134, 16.408], [2.885, 4.303, 16.265], [2.771, 8.953, 23.9], [1.173, 5.486, 18.086], [2.803, 9.792, 16.488], [1.02, 1.591, 19.795], [7.956, 7.379, 14.213], [4.516, 6.548, 21.895], [2.725, 7.869, 20.094], [5.851, 9.685, 16.351], [4.514, 2.55, 23.471], [9.767, 6.512, 23.856], [1.018, 9.272, 22.086], [2.768, 3.698, 23.909], [0.315, 7.941, 14.73], [6.265, 1.257, 23.842], [4.57, 5.562, 18.17], [2.768, 10.387, 22.366], [1.01, 1.302, 21.886], [6.27, 10.388, 22.369], [4.514, 1.297, 21.886], [1.181, 0.19, 18.296], [9.769, 10.392, 22.372], [9.769, 8.955, 23.904], [9.818, 5.442, 20.222], [4.519, 9.27, 22.08], [8.018, 1.301, 21.89], [4.519, 7.804, 23.476], [0.976, 6.715, 19.682], [8.069, 1.569, 19.709], [1.015, 2.55, 23.476], [2.869, 4.182, 18.274], [6.262, 3.699, 23.899], [9.863, 9.492, 18.25], [8.089, 6.541, 19.814], [6.262, 4.065, 18.371], [8.02, 7.804, 23.477], [9.543, 7.903, 19.504], [6.266, 5.138, 22.375], [2.766, 5.139, 22.382], [4.5, 6.745, 19.775], [9.825, 2.636, 19.659], [1.018, 7.806, 23.481], [9.766, 1.259, 23.847], [1.388, 2.631, 17.736], [2.706, 2.735, 19.937], [10.063, 0.589, 16.589], [9.768, 5.142, 22.383], [8.021, 6.55, 21.894], [2.742, 9.293, 18.691], [9.852, 0.119, 20.152], [6.103, 0.132, 20.223], [8.018, 4.024, 22.089], [8.022, 9.273, 22.084], [2.812, 5.402, 20.138], [2.768, 6.511, 23.852], [3.736, 1.54, 15.669], [2.764, 1.257, 23.837], [1.017, 4.025, 22.094], [6.271, 6.508, 23.847], [6.178, 9.558, 18.554], [2.821, 0.148, 20.251], [4.513, 4.021, 22.084], [8.016, 2.552, 23.476], [9.765, 3.701, 23.908], [4.491, 1.701, 19.836], [4.454, 0.337, 18.227], [1.014, 6.553, 21.898], [2.478, 5.105, 13.262], [4.394, 0.107, 16.387], [9.571, 3.924, 13.921], [9.674, 0.967, 14.893], [6.294, 2.66, 20.039], [1.97, 6.341, 15.367], [7.818, 5.575, 18.087], [8.797, 8.444, 16.718], [10.373, 4.748, 15.2], [4.463, 8.232, 18.244], [0.873, 1.374, 14.595], [4.544, 2.966, 18.202], [6.126, 6.841, 16.261], [8.871, 10.061, 14.264], [9.228, 8.466, 15.011], [8.804, 2.484, 14.649], [4.405, 6.37, 14.983], [9.721, 4.025, 17.529], [6.54, 7.869, 19.515], [4.644, 3.832, 14.57], [6.199, 4.429, 16.295], [0.086, 3.562, 12.52]]}, "structure_after_r2SCAN": {"cell_angstrom": [10.5, 10.5, 29.0], "elements": "Si O O Si O O Si O O O O O O O O O O O Si Si O Si O O O O Si Si O O Si O O Si Si O Si O Si Si O O O O Si Si O O O O O O O Si Si O O O Si Si Si O O Si O O O Si O O O Si O O O O Hf O O O O Hf O O O O Hf O O O O O O Hf O Hf O O Hf O O O O Hf Hf Hf Hf Hf O Hf Hf Hf Hf O Hf Hf Hf O Hf O O O O Hf O Hf O O O O O O O O O O Hf O O Hf O Hf O O O Ge Ge Ge O Ac O O O O O O Ac O Ge O O Ac O Ac O O", "tags": "0010011010001101100100001001101110110010011110000110110111001001011101011112112111121122221212222122122211212111212211221112211122121222112221121111111111111111111111", "positions_angstrom": [[9.808, 4.388, 5.887], [6.827, 3.411, 7.681], [1.266, 8.088, 17.798], [0.954, 9.727, 6.334], [6.502, 7.398, 5.338], [5.008, 6.842, 9.708], [2.919, 4.449, 8.959], [2.878, 5.903, 8.243], [8.522, 7.534, 9.644], [0.759, 0.532, 5.349], [5.803, 4.938, 5.89], [9.678, 7.114, 7.342], [4.648, 5.445, 11.887], [4.294, 0.857, 11.348], [9.866, 4.404, 7.502], [2.997, 8.326, 9.044], [9.593, 1.298, 11.792], [4.779, 7.23, 7.175], [6.358, 0.833, 6.322], [8.601, 0.266, 11.032], [8.28, 4.0, 5.493], [10.03, 7.358, 5.779], [0.396, 3.266, 5.394], [7.738, 0.859, 7.221], [6.331, 4.664, 9.951], [0.888, 8.255, 5.653], [6.811, 3.658, 6.084], [9.62, 7.908, 10.784], [2.246, 9.78, 11.033], [4.859, 0.7, 7.038], [0.072, 3.409, 8.526], [2.645, 7.135, 11.415], [5.856, 2.643, 12.462], [3.263, 0.778, 7.473], [5.844, 3.466, 8.994], [2.657, 4.629, 10.524], [3.914, 7.117, 8.519], [10.159, 9.804, 7.356], [5.797, 1.569, 11.336], [6.037, 6.415, 6.534], [4.265, 3.652, 8.5], [8.23, 4.831, 13.149], [5.955, 2.082, 9.764], [1.619, 3.63, 8.414], [3.014, 5.59, 11.832], [0.844, 1.93, 6.199], [7.196, 6.24, 7.692], [6.655, 10.052, 5.341], [10.175, 5.834, 5.212], [1.675, 1.804, 11.051], [9.536, 6.743, 11.88], [2.39, 1.992, 6.762], [0.567, 8.007, 10.09], [2.855, 0.73, 10.662], [7.415, 8.677, 5.736], [9.109, 9.291, 11.397], [10.059, 3.032, 9.946], [3.072, 0.914, 9.051], [9.21, 0.554, 7.868], [8.287, 7.394, 8.11], [0.206, 2.398, 11.389], [6.299, 2.237, 5.478], [8.869, 8.301, 5.091], [2.126, 8.294, 10.437], [10.222, 1.77, 7.399], [6.924, 6.602, 11.687], [7.043, 0.459, 11.335], [5.761, 5.907, 10.822], [7.6, 8.695, 7.378], [9.008, 0.483, 9.431], [2.43, 9.941, 7.002], [8.176, 6.38, 12.711], [8.144, 10.363, 18.098], [7.906, 2.631, 17.74], [6.391, 5.298, 19.903], [6.43, 8.838, 23.566], [1.799, 1.031, 16.108], [2.933, 4.237, 16.015], [2.932, 8.84, 23.568], [1.35, 5.418, 17.809], [2.943, 9.664, 16.152], [1.185, 1.479, 19.47], [8.042, 7.372, 13.997], [4.676, 6.435, 21.563], [2.873, 7.773, 19.774], [6.005, 9.621, 16.013], [4.675, 2.437, 23.14], [9.928, 6.399, 23.524], [1.178, 9.16, 21.754], [2.928, 3.586, 23.577], [0.406, 8.048, 14.354], [6.426, 1.144, 23.51], [4.708, 5.462, 17.882], [2.929, 10.275, 22.034], [1.171, 1.189, 21.555], [6.43, 10.275, 22.038], [4.674, 1.184, 21.554], [1.353, 0.076, 17.966], [9.93, 10.279, 22.04], [9.93, 8.842, 23.572], [9.971, 5.331, 19.884], [4.679, 9.158, 21.748], [8.179, 1.188, 21.558], [4.68, 7.691, 23.144], [1.119, 6.635, 19.375], [8.206, 1.48, 19.394], [1.176, 2.437, 23.144], [3.016, 4.078, 17.993], [6.423, 3.586, 23.567], [10.023, 9.4, 17.96], [8.243, 6.447, 19.492], [6.399, 3.969, 18.048], [8.181, 7.691, 23.145], [9.728, 7.794, 19.195], [6.427, 5.026, 22.043], [2.927, 5.026, 22.05], [4.652, 6.644, 19.46], [9.974, 2.505, 19.378], [1.179, 7.693, 23.149], [9.926, 1.147, 23.515], [1.538, 2.511, 17.449], [2.86, 2.627, 19.644], [10.207, 0.483, 16.314], [9.928, 5.029, 22.051], [8.182, 6.437, 21.562], [2.904, 9.187, 18.366], [10.032, -0.011, 19.828], [6.241, 0.017, 19.884], [8.179, 3.911, 21.757], [8.183, 9.16, 21.752], [2.982, 5.301, 19.845], [2.929, 6.398, 23.521], [3.826, 1.429, 15.342], [2.924, 1.144, 23.505], [1.178, 3.913, 21.762], [6.432, 6.396, 23.515], [6.352, 9.486, 18.199], [2.981, 0.041, 19.922], [4.674, 3.908, 21.752], [8.177, 2.44, 23.144], [9.926, 3.588, 23.577], [4.642, 1.594, 19.509], [4.592, 0.241, 17.875], [1.174, 6.44, 21.567], [2.434, 5.097, 13.19], [4.522, -0.002, 16.043], [9.628, 3.967, 13.812], [9.762, 0.936, 14.661], [6.43, 2.556, 19.738], [2.044, 6.433, 15.309], [7.956, 5.476, 17.782], [8.921, 8.359, 16.457], [10.387, 4.898, 15.021], [4.624, 8.144, 17.941], [0.955, 1.31, 14.296], [4.686, 2.862, 17.881], [6.255, 6.79, 16.032], [8.854, 10.08, 14.06], [9.318, 8.477, 14.754], [8.953, 2.504, 14.56], [4.458, 6.356, 14.798], [9.874, 3.952, 17.306], [6.739, 7.777, 19.105], [4.65, 3.811, 14.398], [6.317, 4.353, 16.022], [0.153, 3.592, 12.425]]}, "run_times": ["melt and quench of 2 cells with the learned potential PET-MAD, 64 runs (166 atoms): 2,563 to 6,130 s each on 4 vCPUs (AMD EPYC, Intel Xeon).", "r²SCAN relaxation, 128 runs (166 atoms): 280 to 3,673 s each on 16 vCPUs (AMD EPYC, Intel Xeon).", "HSE06 single point, 4 runs (166 atoms): 729 to 1,142 s each on 16 vCPUs (AMD EPYC)."]}